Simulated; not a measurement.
{"formula": "Ca2Pd2P", "space_group": "Immm", "property": "relaxed structure and formation energy", "method": {"name": "r²SCAN", "program": "dft", "known_error": "On compounds other than oxides and halides in our tests, it missed measured formation enthalpies by 0.06 eV per atom and volumes by 1.6% on average. Its competing phases and elements may have used any of our builds. Put on one zero, their energies agreed within 0.13 meV per atom in nine of ten, but about one magnetic run in fifty ended in another state."}, "notes": ["A learned potential took the relaxation's first steps, and DFT finished it. No distortion of lower symmetry was looked for, except any that an order of spins or orbitals brings, so the crystal may be unstable against one.", "The hull is built from a list of measured and predicted phases of these elements, in the same method. Most of those were relaxed by a learned potential and then loosely by DFT, which in a few left the potential's cell as it was.", "In our tests the cohesive energies of 22 transition metals missed by 0.4 eV per atom on average, and a compound carries its elements' errors in proportion.", "The states at the Fermi level are averaged over about 0.1 eV.", "The formation energy is relative to fcc Ca, fcc Pd (ferromagnetic in r²SCAN, unlike the real metal; the moments lower that metal by about 10 meV per Pd atom) and black P (measured enthalpies usually start from red P or else from white P, which lies higher).", "Our list of phases has no other structure of this formula, so none was compared."], "values": {"formation_energy_eV_per_atom": -0.894, "energy_above_hull_meV_per_atom": 101, "cohesive_energy_eV_per_atom": 4.04, "band_gap_eV": 0.0, "states_at_fermi_level_per_eV_per_atom": 0.2, "unenhanced_sommerfeld_coefficient_mJ_per_K2_per_mol_of_atoms": 0.47, "density_g_per_cm3": 5.38, "volume_Å3_per_atom": 20.01, "magnetic_order": "none", "dimensions_of_bonding": 3, "is_polar": false, "nearest_neighbours_Å": {"Pd–P": 2.53, "Ca–Pd": 2.96}, "neighbours": {"Ca": "6 Pd (2 at 2.96 and 4 at 3.03 Å), 4 P (2 at 3.20 and 2 at 3.38 Å) and 5 Ca (1 at 3.32 and 4 at 3.60 Å)", "Pd": "2 P at 2.53 Å, 2 Pd at 2.71 and 2.75 Å and 6 Ca (2 at 2.96 and 4 at 3.03 Å)", "P": "4 Pd at 2.53 Å and 8 Ca (4 at 3.20 and 4 at 3.38 Å) [PPd₄Ca₈ icosahedron]"}, "lowest_mixture_of_other_formulas": [{"formula": "CaPd2", "space_group": "Fd-3m", "share_of_atoms": 0.45, "formation_energy_eV_per_atom": -0.716, "structure_is_from": "the Materials Project"}, {"formula": "CaPdP", "space_group": "Pmc2_1", "share_of_atoms": 0.3, "formation_energy_eV_per_atom": -1.133, "structure_is_by_analogy": true}, {"formula": "Ca3P2", "space_group": "C2/m", "share_of_atoms": 0.25, "formation_energy_eV_per_atom": -1.334, "structure_is_from": "OQMD"}], "energy_above_that_mixture_meV_per_atom": 101}, "structure": {"cell": {"a": 4.268, "b": 5.467, "c": 8.576}, "sites": [["Ca", "4i", 0, 0, 0.3063], ["Pd", "4g", 0, 0.2483, 0], ["P", "2b", 0, 0.5, 0.5]], "relaxed_in": "r²SCAN", "before_relaxation": {"source": "a calculated one from the Alexandria database", "space_group": "Immm", "cell": {"a": 4.283, "b": 5.502, "c": 8.666}, "sites": [["Ca", "4i", 0, 0, 0.307], ["Pd", "4g", 0, 0.2484, 0], ["P", "2b", 0, 0.5, 0.5]]}}, "notes_on_the_results": {"notes": ["Through its 4 P, Ca shares edges with 6 Ca, and corners with 16 Ca (Ca–P–Ca 78 to 180°). That count leaves out Pd.", "No lower state came from starting with parallel spins."]}, "run_times": {"relaxation_and_ground_state": ["The learned potential PET-MAD, first guess at the structure, which DFT may not use (5 atoms): 15 s on 4 vCPUs (AMD EPYC).", "r²SCAN single point, 5 runs (5 atoms): from 7 s (320 k-points, light settings) to 12 s (864 k-points) on 4 vCPUs (Intel Xeon), summing to 47 s.", "r²SCAN relaxation (5 atoms, 432 k-points, 5 steps): 12 s on 4 vCPUs (Intel Xeon).", "r²SCAN single point with band energies (5 atoms, 480 k-points, bands at 348 k-points): 21 s on 4 vCPUs (Intel Xeon).", "Together these used 6.3 vCPU-minutes."]}}